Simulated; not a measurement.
{"formula": "Y3Zn9Ge2", "space_group": "Immm", "property": "relaxed structure and formation energy", "method": {"name": "r²SCAN", "program": "dft", "known_error": "On alloys and other crystals with few anions or none in our tests, it missed measured formation enthalpies by 0.05 eV per atom and volumes by 1.5% on average. Its competing phases and elements may have used any of our builds. Put on one zero, their energies agreed within 0.13 meV per atom in nine of ten, but about one magnetic run in fifty ended in another state."}, "notes": ["A learned potential took the relaxation's first steps, and DFT finished it. No distortion of lower symmetry was looked for, except any that an order of spins or orbitals brings, so the crystal may be unstable against one.", "The hull is built from a list of measured and predicted phases of these elements, in the same method. Most of those were relaxed by a learned potential and then loosely by DFT, which in a few left the potential's cell as it was.", "In our tests the cohesive energies of 22 transition metals missed by 0.4 eV per atom on average, and a compound carries its elements' errors in proportion.", "The states at the Fermi level are averaged over about 0.1 eV.", "A label such as Y1 counts that element's sites, in the structure's order.", "The formation energy is relative to hcp Y (ferromagnetic in r²SCAN, unlike the real metal; the moments lower that metal by about 40 meV per Y atom), hcp Zn and diamond Ge.", "Our list of phases has no other structure of this formula, so none was compared."], "structure": {"cell": {"a": 4.214, "b": 9.668, "c": 12.211}, "sites": [["Y", "2a", 0, 0, 0], ["Y", "4i", 0, 0, 0.3102], ["Zn", "2d", 0.5, 0, 0.5], ["Zn", "8l", 0, 0.2713, 0.1468], ["Zn", "8l", 0, 0.3729, 0.3398], ["Ge", "4h", 0, 0.2088, 0.5]], "relaxed_in": "r²SCAN", "before_relaxation": {"source": "a calculated one from the Alexandria database", "space_group": "Immm", "cell": {"a": 4.297, "b": 9.75, "c": 12.248}, "sites": [["Y", "2a", 0, 0, 0], ["Y", "4i", 0, 0, 0.3095], ["Zn", "2d", 0.5, 0, 0.5], ["Zn", "8l", 0, 0.2707, 0.1452], ["Zn", "8l", 0, 0.373, 0.3399], ["Ge", "4h", 0, 0.2052, 0.5]]}}, "values": {"formation_energy_eV_per_atom": -0.397, "energy_above_hull_meV_per_atom": 111, "cohesive_energy_eV_per_atom": 2.78, "band_gap_eV": 0.0, "states_at_fermi_level_per_eV_per_atom": 0.29, "unenhanced_sommerfeld_coefficient_mJ_per_K2_per_mol_of_atoms": 0.68, "density_g_per_cm3": 6.68, "volume_Å3_per_atom": 17.77, "magnetic_order": "none", "dimensions_of_bonding": 3, "is_polar": false, "nearest_neighbours_Å": {"Zn–Zn": 2.46, "Zn–Ge": 2.52, "Y–Zn": 3.05}, "neighbours": {"Y1": "12 Zn (8 at 3.13 and 4 at 3.18 Å) and 4 Ge at 3.52 Å", "Y2": "12 Zn at 3.05 to 3.30 Å and 2 Ge at 3.07 Å", "Zn1": "4 Zn at 2.85 Å, 4 Ge at 2.92 Å and 4 Y at 3.13 Å [cuboctahedron]", "Zn2": "4 Zn (2 at 2.53, 1 at 2.55 and 1 at 2.85 Å), 2 Ge at 2.77 Å and 4 Y (2 at 3.10, 1 at 3.18 and 1 at 3.30 Å)", "Zn3": "4 Zn (1 at 2.46, 2 at 2.53 and 1 at 2.55 Å), 1 Ge at 2.52 Å and 4 Y (2 at 3.05 and 2 at 3.13 Å)", "Ge": "8 Zn (2 at 2.52, 4 at 2.77 and 2 at 2.92 Å) and 4 Y (2 at 3.07 and 2 at 3.52 Å)"}, "shortest_distances_of_other_pairs_Å": {"Y–Y": 3.79}, "lowest_mixture_of_other_formulas": [{"formula": "Y2Zn17", "space_group": "R-3m", "share_of_atoms": 0.452, "formation_energy_eV_per_atom": -0.283, "structure_is_from": "the Materials Project"}, {"formula": "YZnGe", "space_group": "P6_3/mmc", "share_of_atoms": 0.357, "formation_energy_eV_per_atom": -0.776, "structure_is_from": "the Materials Project"}, {"formula": "Y2Zn5Ge", "space_group": "Cmcm", "share_of_atoms": 0.191, "formation_energy_eV_per_atom": -0.537, "structure_is_from": "Alexandria"}], "energy_above_that_mixture_meV_per_atom": 111}, "notes_on_the_results": {"notes": ["No lower state came from starting with parallel spins."]}, "run_times": {"relaxation_and_ground_state": ["The learned potential PET-MAD, first guess at the structure, which DFT may not use (14 atoms): 12 s on 4 vCPUs (AMD EPYC).", "r²SCAN single point, 4 runs (14 atoms): from 22 s (135 k-points, light settings) to 47 s (135 k-points, spin-polarised, light settings) on 4 vCPUs (Intel Xeon), summing to 2.3 min.", "r²SCAN single point (14 atoms, 375 k-points): 13 s on 16 vCPUs (Intel Xeon).", "r²SCAN relaxation (14 atoms, 160 k-points, 5 steps): 8 s on 16 vCPUs (AMD EPYC).", "r²SCAN single point with band energies (14 atoms, 192 k-points, bands at 166 k-points): 27 s on 16 vCPUs (Intel Xeon).", "Together these used 23 vCPU-minutes."]}}